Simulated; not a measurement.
{"formula": "Ga4GeSb2Te", "space_group": "I-42m", "property": "relaxed structure and formation energy", "method": {"name": "r²SCAN+rVV10", "program": "dft", "known_error": "On compounds with a large volume per atom in our tests, it missed measured formation enthalpies by 0.06 eV per atom and volumes by 1.7% on average."}, "notes": ["A learned potential took the relaxation's first steps, and DFT finished it. No distortion of lower symmetry was looked for, except any that an order of spins or orbitals brings, so the crystal may be unstable against one.", "The values with spin–orbit coupling rest on a further run, with no atom moved. All the others leave it out.", "The hull is built from a list of measured and predicted phases of these elements, in the same method. Most of those were relaxed by a learned potential and then loosely by DFT, which in a few left the potential's cell as it was.", "Our list of phases has no other structure of this formula, so none was compared.", "Its two gaps alone don't show whether spin–orbit coupling has inverted the bands.", "Without spin–orbit coupling, a narrow gap in r²SCAN+rVV10 of a compound of Sb, Te, Hg or Tl can be too wide as well as too narrow.", "With spin–orbit coupling a gap in r²SCAN+rVV10 is usually too narrow, unless the bands are inverted, so it needn't be nearer the real one than the gap without."], "caution": "Some of these results are doubtful; see the notes after them.", "values": {"formation_energy_eV_per_atom": -0.211, "energy_above_hull_meV_per_atom": 5, "cohesive_energy_eV_per_atom": 3.25, "band_gap_eV": 0.56, "gap_is_direct": true, "least_direct_gap_eV": 0.56, "density_g_per_cm3": 5.49, "volume_Å3_per_atom": 27.32, "magnetic_order": "none", "formation_energy_with_spin_orbit_eV_per_atom": -0.208, "band_gap_with_spin_orbit_eV": 0.36, "least_direct_gap_with_spin_orbit_eV": 0.36, "dimensions_of_bonding": 3, "is_polar": false, "nearest_neighbours_Å": {"Ga–Ge": 2.44, "Ga–Sb": 2.63, "Ga–Te": 2.74}, "neighbours": {"Ga": "1 Ge at 2.44 Å, 2 Sb at 2.63 Å and 1 Te at 2.74 Å", "Ge": "4 Ga at 2.44 Å [tetrahedron]", "Sb": "4 Ga at 2.63 Å [tetrahedron]", "Te": "4 Ga at 2.74 Å [TeGa₄ tetrahedron, angles 107 to 115°]"}, "shortest_distances_of_other_pairs_Å": {"Ga–Ga": 3.88}, "lowest_mixture_of_other_formulas": [{"formula": "GaSb", "space_group": "F-43m", "share_of_atoms": 0.5, "formation_energy_eV_per_atom": -0.206, "structure_is_from": "the Materials Project"}, {"formula": "Ga2GeTe", "space_group": "I-42d", "share_of_atoms": 0.5, "formation_energy_eV_per_atom": -0.225, "structure_is_from": "Alexandria"}], "energy_above_that_mixture_meV_per_atom": 5}, "structure": {"cell": {"a": 6.023, "c": 12.047}, "sites": [["Ga", "8i", 0.228, 0.228, 0.1222], ["Ge", "2a", 0, 0, 0], ["Sb", "4d", 0, 0.5, 0.25], ["Te", "2b", 0, 0, 0.5]], "relaxed_in": "r²SCAN+rVV10", "before_relaxation": {"source": "a calculated one, made by putting other elements into a structure from the Materials Project or the Crystallography Open Database and relaxing it with the learned potential PET-OMat", "space_group": "I-42m", "cell": {"a": 6.137, "c": 12.28}, "sites": [["Ga", "8i", 0.228, 0.228, 0.1226], ["Ge", "2a", 0, 0, 0], ["Sb", "4d", 0, 0.5, 0.25], ["Te", "2b", 0, 0, 0.5]]}}, "notes_on_the_results": {"notes": ["With a gap as narrow as this crystal's, r²SCAN+rVV10 can put the wrong valley lowest, as it does in Ge.", "The formation energy is relative to α-Ga, diamond Ge, rhombohedral Sb and trigonal Te.", "No moments survive from a start with parallel spins.", "The band gap is direct, at Γ."]}, "run_times": {"relaxation_and_ground_state": ["The learned potential PET-MAD, first guess at the structure, which DFT may not use (8 atoms): 12 s on 4 vCPUs (AMD EPYC).", "r²SCAN+rVV10 single point, 3 runs (8 atoms): from 10 s (75 k-points) to 24 s (75 k-points, spin-polarised) on 4 vCPUs (AMD EPYC), summing to 46 s.", "r²SCAN+rVV10 relaxation (8 atoms, 75 k-points, 4 steps): 34 s on 4 vCPUs (AMD EPYC).", "r²SCAN+rVV10 single point with band energies, 2 runs (8 atoms, 5×5×5 k-mesh): 12 s (bands at 7 k-points) and 23 s (bands at 70 k-points) on 4 vCPUs (AMD EPYC).", "r²SCAN+rVV10+SOC single point with band energies, 2 runs (8 atoms, 75 k-points): 16 s (bands at 8 k-points) and 99 s (with a search for the band edges) on 16 vCPUs (AMD EPYC).", "Together these used 39 vCPU-minutes."]}}